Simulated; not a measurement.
{"formula": "MnCr2V3(PO4)6", "space_group": "P1", "property": "relaxed structure and formation energy", "method": {"name": "r²SCAN+U (U = 1.7 eV on Mn, 1 eV on Cr and 1 eV on V)", "program": "dft", "known_error": "On oxides and halides with a U in our tests, it missed measured formation enthalpies by 0.03 eV per atom and volumes by 1% on average. Its competing phases and elements may have used any of our builds. Put on one zero, their energies agreed within 0.13 meV per atom in nine of ten, but about one magnetic run in fifty ended in another state."}, "notes": ["A learned potential took the relaxation's first steps, and DFT finished it. No distortion of lower symmetry was looked for, except any that an order of spins or orbitals brings, so the crystal may be unstable against one.", "The hull is built from a list of measured and predicted phases of these elements, in the same method. Most of those were relaxed by a learned potential and then loosely by DFT, which in a few left the potential's cell as it was.", "The energies of the metals with a U, and of O₂, F₂ and Cl₂, each have a shift that is fitted to measured formation enthalpies.", "A label such as Cr1 counts that element's sites, in the structure's order.", "The formation energy is relative to Mn's fitted energy, Cr's fitted energy, V's fitted energy, black P (measured enthalpies usually start from red P or else from white P, which lies higher) and O₂'s fitted energy.", "Its gap is called direct or indirect in the zone of the magnetic cell, which is twice as large as the crystal's primitive cell and folds its bands.", "In our tests on oxides, the gap in r²SCAN with a U missed measured ones by 0.5 eV on average, and was about as often too wide as too narrow.", "r²SCAN+U can choose the wrong magnetic order, or give one to a crystal that really has none.", "With a U, an order of the d orbitals can distort a crystal far more than it really does."], "caution": "Some of these results are doubtful; see the notes after them.", "structure": {"cell": {"a": 8.283, "b": 8.286, "c": 8.292, "alpha": 62.56, "beta": 62.38, "gamma": 62.4}, "sites": [["Mn", "1a", 0, 0, 0], ["Cr", "1a", 0.1482, 0.1469, 0.1483], ["Cr", "1a", 0.6474, 0.6439, 0.6484], ["V", "1a", 0.289, 0.2908, 0.2889], ["V", "1a", 0.5018, 0.4995, 0.5042], ["V", "1a", 0.7902, 0.7883, 0.7953], ["P", "1a", 0.101, 0.6937, 0.4006], ["P", "1a", 0.2004, 0.5954, 0.8989], ["P", "1a", 0.4005, 0.0994, 0.6957], ["P", "1a", 0.5979, 0.897, 0.2041], ["P", "1a", 0.6934, 0.3972, 0.1018], ["P", "1a", 0.9001, 0.2003, 0.5985], ["O", "1a", 0.0404, 0.6447, 0.8273], ["O", "1a", 0.0519, 0.2143, 0.3924], ["O", "1a", 0.0984, 0.8937, 0.2547], ["O", "1a", 0.1434, 0.5395, 0.3248], ["O", "1a", 0.1806, 0.7415, 0.9692], ["O", "1a", 0.2128, 0.3907, 0.0489], ["O", "1a", 0.2538, 0.0967, 0.8964], ["O", "1a", 0.2578, 0.6347, 0.4864], ["O", "1a", 0.3302, 0.139, 0.5404], ["O", "1a", 0.3933, 0.0491, 0.2137], ["O", "1a", 0.4054, 0.5711, 0.7397], ["O", "1a", 0.4862, 0.2564, 0.6384], ["O", "1a", 0.539, 0.3233, 0.1411], ["O", "1a", 0.5556, 0.8951, 0.713], ["O", "1a", 0.5718, 0.7373, 0.4076], ["O", "1a", 0.6335, 0.4836, 0.2583], ["O", "1a", 0.6507, 0.8239, 0.0436], ["O", "1a", 0.708, 0.5503, 0.8985], ["O", "1a", 0.7399, 0.4051, 0.5723], ["O", "1a", 0.7438, 0.9656, 0.1873], ["O", "1a", 0.8304, 0.0399, 0.6489], ["O", "1a", 0.8942, 0.2509, 0.0999], ["O", "1a", 0.8978, 0.7065, 0.5557], ["O", "1a", 0.9697, 0.1852, 0.7428]], "relaxed_in": "r²SCAN+U (U = 1.7 eV on Mn, 1 eV on Cr and 1 eV on V)", "before_relaxation": {"source": "a calculated one from the Materials Project", "space_group": "R3", "cell": {"a": 8.658, "c": 20.79}, "sites": [["Mn", "3a", 0, 0, 0], ["Cr", "3a", 0, 0, 0.1471], ["Cr", "3a", 0, 0, 0.6465], ["V", "3a", 0, 0, 0.292], ["V", "3a", 0, 0, 0.5024], ["V", "3a", 0, 0, 0.7921], ["P", "9b", 0.0015, 0.706, 0.4], ["P", "9b", 0.0022, 0.3008, 0.8963], ["O", "9b", 0.0061, 0.1738, 0.5671], ["O", "9b", 0.0061, 0.2184, 0.959], ["O", "9b", 0.0192, 0.8318, 0.08], ["O", "9b", 0.0214, 0.8208, 0.4594], ["O", "9b", 0.1371, 0.6714, 0.0053], ["O", "9b", 0.1394, 0.4715, 0.5033], ["O", "9b", 0.1687, 0.4928, 0.8855], ["O", "9b", 0.1701, 0.6831, 0.3924]]}}, "values": {"formation_energy_eV_per_atom": -2.434, "energy_above_hull_meV_per_atom": 72, "band_gap_eV": 0.62, "gap_is_direct": true, "least_direct_gap_eV": 0.62, "density_g_per_cm3": 3.45, "volume_Å3_per_atom": 11.79, "magnetic_order": "antiferromagnetic", "kind_of_order_is_decided_in_this_method": false, "net_moment_μB_per_formula_unit": 0.0, "dimensions_of_bonding": 3, "is_polar": true, "nearest_neighbours_Å": {"P–O": 1.49, "V–O": 1.83, "Cr–O": 2.02, "Mn–O": 2.02}, "neighbours": {"Mn": "6 O at 2.02 to 2.26 Å [MnO₆ octahedron, uneven bonds, angles 73 to 110°]", "Cr1": "6 O (1 at 2.02, 3 at 2.03 and 2 at 2.04 Å) [CrO₆ octahedron, angles 77 to 102°]", "Cr2": "6 O at 2.05 to 2.09 Å", "V1 and V3": "6 O at 1.92 to 2.06 Å [VO₆ octahedron, angles 77 to 100°]", "V2": "6 O at 1.83 to 2.01 Å [VO₆ octahedron, angles 76 to 101°]", "P1, P2, P3, P4, P5 and P6": "4 O at 1.49 to 1.59 Å", "O1, O4, O8, O9, O12, O13, O16, O17 and O21": "1 P at 1.49 to 1.55 Å and 1 V at 1.83 to 1.97 Å (P–O–V 151 to 156°)", "O2, O6, O10, O11, O14, O15, O18, O19 and O23": "1 P at 1.56 to 1.59 Å, 1 V at 2.00 to 2.06 Å and 1 Cr at 2.03 to 2.09 Å", "O3, O7 and O22": "1 P at 1.53 to 1.54 Å, 1 Cr at 2.02 to 2.03 Å and 1 Mn at 2.24 to 2.26 Å", "O5, O20 and O24": "1 P at 1.49 Å and 1 Mn at 2.02 Å (P–O–Mn 137 to 139°)"}, "shortest_distances_of_other_pairs_Å": {"Cr–V": 2.82, "Mn–Cr": 2.94}, "lowest_mixture_of_other_formulas": [{"formula": "CrPO4", "space_group": "Imma", "share_of_atoms": 0.333, "formation_energy_eV_per_atom": -2.47, "structure_is_from": "the Materials Project"}, {"formula": "VPO4", "space_group": "Cmcm", "share_of_atoms": 0.333, "formation_energy_eV_per_atom": -2.574, "structure_is_from": "the Materials Project"}, {"formula": "Mn(VO)2(PO4)2", "space_group": "P2_1/c", "share_of_atoms": 0.139, "formation_energy_eV_per_atom": -2.49, "structure_is_by_analogy": true}, {"formula": "Mn2P2O7", "space_group": "C2/m", "share_of_atoms": 0.102, "formation_energy_eV_per_atom": -2.459}, {"formula": "VP2O7", "space_group": "P-1", "share_of_atoms": 0.093, "formation_energy_eV_per_atom": -2.462, "structure_is_from": "Alexandria"}], "energy_above_that_mixture_meV_per_atom": 72}, "notes_on_the_results": {"notes": ["The crystal's structure is within 0.1 Å of space group R3.", "The crystal's relaxation began in space group R3 with 36 atoms in the primitive cell, and didn't keep that symmetry.", "Through its 6 O, Mn shares a face with 1 Cr, and corners with 6 P. Through its 6 O, Cr1 shares faces with 1 Mn and 1 V, and corners with 6 P. Through its 6 O, Cr2 shares faces with 2 V, and corners with 6 P. Through its 6 O, each V shares a face with 1 Cr, and corners with 6 P. Through its 4 O, each P shares corners with 1 Mn, 2 Cr and 3 V.", "No other structure of this formula was found to lie lower.", "The magnetic order is undecided, since the lowest states are too close to rank with confidence.", "Occupations of the d shells' natural orbitals, out of 1 for each spin, with U = 1 eV on Cr and 1.7 eV on Mn and 1 eV on V: Mn, majority 1.00 × 2, 0.99, 0.97 × 2 and minority 0.09 × 2, 0.03 × 3; Cr1, majority 0.98, 0.97 × 2, 0.28 × 2 and minority 0.21, 0.20, 0.08 × 3; Cr2, majority 0.98 × 3, 0.29, 0.28 and minority 0.21, 0.20, 0.07 × 2, 0.06; V1, majority 0.98, 0.97, 0.24, 0.21, 0.14 and minority 0.20, 0.19, 0.10, 0.08, 0.07. Other sites are left out.", "The electrons with a U may settle in several states, and this is the lowest that a search found in this cell. The orbitals with a U have less symmetry than the starting structure, and the atoms were free to follow."]}, "run_times": {"relaxation_and_ground_state": ["The learned potential PET-OMat, first guess at the structure, which DFT may not use (36 atoms): 16 s on 4 vCPUs (AMD EPYC).", "r²SCAN+U single point, 3 runs (36 atoms, 3×3×3 k-mesh, spin-polarised): 48 s to 7.8 min each on 16 vCPUs (AMD EPYC), summing to 13 min.", "r²SCAN+U search for the lowest filling of the orbitals, 2 runs (36 atoms, spin-polarised, light settings): 9.8 min (8 k-points) and 28 min (9 k-points) on 4 vCPUs (AMD EPYC).", "r²SCAN+U search for the lowest filling of the orbitals (72 atoms, 4 k-points, spin-polarised, light settings): 61 s on 16 vCPUs (AMD EPYC).", "r²SCAN+U single point, 103 runs (spin-polarised): from 29 s (36 atoms, 3×3×3 k-mesh, light settings) to 6.9 min (72 atoms, 72 k-points) on 16 vCPUs, summing to 1.7 h.", "r²SCAN+U relaxation, 14 runs (spin-polarised): from 3.0 min (36 atoms, 5×5×5 k-mesh, 2 steps) to 8.1 min (72 atoms, 72 k-points, 2 steps) on 16 vCPUs (AMD EPYC), summing to 63 min.", "r²SCAN+U single point with band energies, 2 runs (72 atoms, 72 k-points, spin-polarised): 5.9 min (bands at 51 k-points) and 8.6 min (bands at 135 k-points) on 16 vCPUs (AMD EPYC).", "Together these used 54 vCPU-hours."]}}